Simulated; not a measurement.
{"formula": "Eu4OCl6", "space_group": "P6_3mc", "property": "Bader charges", "method": {"name": "r²SCAN+rVV10, with Bader's analysis of the density", "program": "our DFT code", "known_error": "In our tests on over 100 crystals, our DFT code's and VASP's mean charges of an element differed by 0.01 e in the median, and by about 0.3 e at most, in perchlorates, where our DFT code's match a calculation with all the electrons."}, "notes": ["A Bader charge is not an oxidation state: in a salt it's usually smaller, and in an alloy it also counts how the atoms share the space.", "Our own script averages the atoms' charges, and gives any maximum of the density on a bond between two like atoms of a non-metal or metalloid to those atoms.", "The remaining notes are on the crystal's structure and ground state.", "r²SCAN can make the volume of a compound of divalent Eu 5% too small.", "r²SCAN puts europium's filled 4f states too high, so the real gap may be much wider than r²SCAN's.", "r²SCAN+rVV10 can choose the wrong magnetic order, or give one to a crystal that really has none."], "structure": {"cell": {"a": 9.348, "c": 7.056}, "sites": [["Eu", "2b", "1/3", "2/3", 0], ["Eu", "6c", 0.1962, 0.8038, 0.434], ["O", "2b", "1/3", "2/3", 0.329], ["Cl", "6c", 0.1408, 0.8592, 0.0399], ["Cl", "6c", 0.4678, 0.5322, 0.7205]], "relaxed_in": "r²SCAN+rVV10", "starting_structure": "a measured one from the Crystallography Open Database"}, "values": {"mean_charges_e": {"Eu": 1.57, "O": -1.41, "Cl": -0.81}, "mean_basin_volumes_Å3": {"Eu": 19.5, "O": 14.4, "Cl": 28.8}}, "ground_state": {"method": "r²SCAN+rVV10", "program": "our DFT code", "energy_above_hull_meV_per_atom": 0, "magnetic_order": "ferromagnetic"}, "run_times": {"this_property": ["Our DFT code, r²SCAN+rVV10 single point with Bader charges (22 atoms, 96 k-points, spin-polarised): 84 s on 16 vCPUs (AMD EPYC)."]}}